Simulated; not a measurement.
{"step": "CH3CCHCCH* → CH3CCH* + CHC*", "face": "NiSi₂(111)", "about": "Part of a network of reactions for the thermal atomic layer deposition of NiSi2 on itself. The slab was cut from the crystal at rev-vdW-DF2's lattice (a = 5.437 Å), and is 10.9 Å thick, with its lowest 50% of atoms held and Si outermost. In rev-vdW-DF2 it had the lowest surface energy of 18 endings of 9 low-index faces that aren't polar, each in its smallest cell, at chemical potentials midway between those of the film's equilibria with its two neighbouring solids. In rev-vdW-DF2's tests of this slab with Cl, CO and an adatom, a finer k-mesh than the energies' moved an energy of adsorption by up to 0.02 eV (2.5%), a wider cell (where the site was the same) by 0.009 eV (1.1%), and more held layers by 0.01 eV (1.2%), where the percentages are of those energies' mean size.", "method": "Plane-wave PAW DFT in our DFT code. rev-vdW-DF2 made the structures and vibrations, from starts that learned potentials proposed, and r²SCAN+rVV10, optB88-vdW and RPBE are single points on those structures. optB88-vdW is close kin to rev-vdW-DF2, so their agreement shows little, and RPBE has no dispersion, so it binds large fragments too weakly. A star marks what is adsorbed. Each fragment is alone in its cell on a clean face, where a film that grows is crowded and rough. Energies are electronic, with no zero-point energy unless they say so. The slab is Ni36Si72, with its lowest 54 atoms held, in a cell of 1.15 nm² by 27.5 Å, with a dipole correction. Its k-mesh is 2×2 shifted for structures and 3×3 shifted for energies, which are extrapolated from a Gaussian smearing of 0.2 eV. Each energy had a search for lower electronic states. rev-vdW-DF2's also tested for a magnet, and the other methods have spin only where it found one. Wavenumbers are with the slab held still, so by the reduced mass the stretch of a bond to one of its atoms is too low, by up to about half where that atom is much the lighter. Reactants and products are each at their lowest found, and apart, from runs that aren't among those timed here. Atoms count as bonded within 1.22 times the sum of their covalent radii plus 0.1 Å, and hollows of different stacking aren't told apart.", "search": "The learned potential PET-MAD began 18 scans and 40 guesses with the bonds half made, and refined the lowest, which it also tried at 24 other places. Another learned potential climbed from 32 copies of the lowest tops. DFT tried 2 of the lowest paths, and a lower one may exist. Moves between sites and conformers are taken to be faster than the step. One calculator jumped between all these structures, which is the likely cause of any warning on its trajectory's energy.", "known_errors": ["Against 15 barriers of small molecules on Ru, Rh, Ir and NiAl, derived from measurements (three are those of functionals that match molecular beams, one of them RPBE), the mean absolute error was 0.41 eV (46% of the mean size) in rev-vdW-DF2, 0.50 (55%) in r²SCAN+rVV10, 0.35 (39%) in optB88-vdW and 0.16 (18%) in RPBE. On average rev-vdW-DF2 put the 7 from the gas 0.56 eV (77%) too low, the 5 splittings on the surface 0.29 eV (31%) too low and the 3 recombinations 0.28 eV (22%) too high. In rev-vdW-DF2, 29 differences between them of over 0.2 eV (0.87 on average) were 58% off, and 86% had the right sign. So rev-vdW-DF2 missed our pass mark (0.2 eV and 25%, with differences under 50% off and 85% right in sign). RPBE met it. Trends between faces are barely tested. No measured case had a halogen, a precursor or a large ligand, or was on Mo or a silicide.", "A random 162 steps were searched again on PET-MAD alone, about three times as hard and from another seed. In rev-vdW-DF2 its top was over 0.1 eV lower (about 14% of a typical barrier) in 24, and that much higher in 11. Only 10 of the lower ones were converged saddles that lead to the products, and those were at most 0.5 eV lower.", "As a test of the program alone, VASP made r²SCAN+rVV10 single points on the same structures for 1099 steps of smaller fragments without spin. Its barriers differed from our DFT code's by a mean 0.004 eV (0.6% of their mean size), and by at most 0.03."], "outcome": "The top is a saddle that was converged on DFT's forces, with a negative curvature along its mode. DFT relaxations from its two sides gave the structures before and after it. Those could stop at 0.05 eV/Å, so either may be a shelf and no true minimum.", "top_above_the_reactants_eV": {"rev-vdW-DF2": 1.93, "r²SCAN+rVV10": 2.1, "optB88-vdW": 1.89, "RPBE": 1.89, "range": "0.21 eV, 11% of their mean size (0.21 eV without RPBE)"}, "reaction_energy_eV": {"rev-vdW-DF2": 1.34, "r²SCAN+rVV10": 1.43, "optB88-vdW": 1.31, "RPBE": 1.33, "range": "0.12 eV, 9% of their mean size (0.12 eV without RPBE)", "signs": "agree"}, "rates": {"about": "By transition-state theory, at kT/h over the highest in free energy of the top and the two sides, with no tunnelling, diffusion or count of equivalent paths. Where two fragments meet, a constant is per site, and is to be multiplied by both coverages. The adsorbate's atoms vibrate harmonically on a rigid slab, with imaginary modes and those under 50 cm⁻¹ raised to that, which understates the entropy of what is loosely bound.", "°C": [200, 300, 400], "forward": {"rev-vdW-DF2_zero_point_change_to_the_top_eV": -0.11, "rev-vdW-DF2_prefactor_over_the_top_at_300_°C_per_s": "2.5e+13", "log10_rate_constant_per_s": {"rev-vdW-DF2": [-6.1, -2.6, -0.1], "r²SCAN+rVV10": [-7.9, -4.1, -1.4], "optB88-vdW": [-5.6, -2.2, 0.2], "RPBE": [-5.6, -2.2, 0.2], "range": [2.3, 1.9, 1.6], "range_without_RPBE": [2.3, 1.9, 1.6]}}, "backward": {"rev-vdW-DF2_zero_point_change_to_the_top_eV": -0.03, "rev-vdW-DF2_prefactor_over_the_top_at_300_°C_per_s": "1.1e+13", "log10_rate_constant_per_s": {"rev-vdW-DF2": [7.1, 8.2, 8.9], "r²SCAN+rVV10": [6.2, 7.4, 8.3], "optB88-vdW": [7.2, 8.3, 9.0], "RPBE": [7.4, 8.4, 9.1], "range": [1.2, 1.0, 0.8], "range_without_RPBE": [1.0, 0.9, 0.7]}}}, "in_rev-vdW-DF2": {"apart": {"CH3CCHCCH*": "C to 1 Ni and 1 Si (×2); C to 1 Si", "CH3CCH*": "C to 1 Ni and 1 Si (×2)", "CHC*": "C to 1 Ni and 1 Si; C to 1 Si"}, "along_the_path": {"before": {"eV_against_the_top_on_the_structures_mesh": -1.03, "parting_C3–C4_Å": 1.52, "bonded": "C to 1 Ni and 1 Si (×3); C to 1 Si"}, "top": {"eV_against_the_top_on_the_structures_mesh": 0.0, "parting_C3–C4_Å": 2.22, "bonded": "C to 1 Ni and 1 Si (×2); C to 1 Si (×2)"}, "after": {"eV_against_the_top_on_the_structures_mesh": -0.31, "parting_C3–C4_Å": 3.13, "bonded": "C to 1 Ni and 1 Si (×2); C to 1 Si (×2)"}}, "at_the_top": {"bonds_to_the_slab_Å": {"C1–Si(s)": [1.92], "C1–Ni(s)": [2.16], "C3–Si(s)": [1.85], "C3–Ni(s)": [2.07], "C4–Si(s)": [1.94], "C6–Si(s)": [1.9]}, "own_bonds_Å": {"C1–C3": 1.37, "C4–C6": 1.4, "C6–C7": 1.5}, "bader_charge_e": -2.68, "bader_charges_e": {"C1": -0.7, "C3": -0.83, "C4": -0.63, "C6": -0.67, "C7": 0.02}, "work_function_eV": {"clean": 4.74, "with_it": 4.32}, "d_band_centre_of_the_bonded_atoms_when_clean_eV": -2.67, "largest_move_of_a_slab_atom_Å": 0.28, "wavenumbers_cm-1": "348i 61 88 188 240 296 321 396 417 428 461 550 645 764 820 933 982 1043 1090 1177 1285 1335 1342 1414 1426 2903 2919 2956 2986 2998", "structure_Å": "C1 0.00 0.00 1.24; H2 0.41 -0.81 1.87; C3 0.68 1.18 1.14; C4 2.78 0.67 1.65; H5 2.45 0.27 2.62; C6 3.61 1.80 1.70; C7 3.77 2.57 2.98; H8 3.11 3.47 2.97; H9 4.80 2.95 3.10; H10 3.50 1.97 3.86; Ni(s) 0.70 0.38 -0.77; Si(s) -1.34 -0.64 0.03; Si(s) 0.60 2.70 0.08; Si(s) 2.75 -0.48 0.09; Si(s) 4.36 2.51 0.10"}}, "run_times": ["a search for a fragment's poses with the learned potential PET-MAD (118 atoms): 760 s on 16 vCPUs (AMD EPYC).", "a search for a step's saddles with the learned potential PET-MAD (118 atoms): 1,782 s on 16 vCPUs (AMD EPYC).", "rev-vdW-DF2 search for a saddle and its ends in our DFT code, with the learned potential PET-MAD choosing the steps (118 atoms): 673 s on 16 vCPUs (AMD EPYC).", "rev-vdW-DF2 relaxation of a slab in our DFT code (108 atoms): 33 s on 16 vCPUs (AMD EPYC).", "rev-vdW-DF2 single point on a slab in our DFT code, with a search for lower electronic states, 3 runs (108 to 118 atoms): 26 to 351 s each on 16 vCPUs (AMD EPYC).", "r²SCAN+rVV10 single point on a slab in our DFT code, with a search for lower electronic states, 2 runs (108 to 118 atoms): 128 to 396 s each on 16 vCPUs (AMD EPYC, Intel Xeon).", "optB88-vdW single point on a slab in our DFT code, with a search for lower electronic states, 2 runs (108 to 118 atoms): 47 to 61 s each on 16 vCPUs (AMD EPYC).", "RPBE single point on a slab in our DFT code, with a search for lower electronic states, 2 runs (108 to 118 atoms): 45 to 62 s each on 16 vCPUs (AMD EPYC, Intel Xeon).", "searches for saddles and their ends with a learned potential, and not DFT (118 atoms): 9 s on one shared H100.", "rev-vdW-DF2 force constants of an adsorbate by finite differences in our DFT code, 2 runs (118 atoms): 846 to 1,960 s each on 16 vCPUs (AMD EPYC, Intel Xeon)."]}